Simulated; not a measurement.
{"formula": "CuAu3ZnGa", "space_group": "P2_1/m", "property": "electric field gradients and quadrupole couplings", "method": {"name": "r²SCAN", "program": "dft", "known_error": "These runs use's own PAW data, which differ from the ground state's."}, "notes": ["The gradients are for atoms at rest. Vzz is the tensor's principal value of largest size. A coupling is the size of eQVzz/h, for the isotope's tabulated quadrupole moment Q (Stone, IAEA, INDC(NDS)-0833, 2021). A site's number counts its element's sites in the structure's order.", "Spin–orbit coupling is left out, which can move the gradients at and beside Au. In our tests it moved some heavy elements' by next to nothing, and Bi's in Bi₂Se₃ by over half."], "caution": "Some of these results are doubtful; see the notes after them.", "structure": {"cell": {"a": 6.523, "b": 3.715, "c": 8.463, "beta": 112.57}, "sites": [["Cu", "2e", -0.0049, 0.25, 0.3938], ["Au", "2e", 0.2863, 0.25, 0.18], ["Au", "2e", 0.674, 0.25, 0.0794], ["Au", "2e", 0.6805, 0.25, 0.5378], ["Zn", "2e", 0.3447, 0.25, 0.6918], ["Ga", "2e", 0.0179, 0.25, 0.8385]], "relaxed_in": "r²SCAN", "starting_structure": "a calculated one from the Alexandria database"}, "values": {"sites": {"Cu": {"Vzz_1e21_V_per_m2": -1.11, "asymmetry": 0.59, "isotope": "63Cu", "quadrupole_coupling_size_MHz": 5.89, "highest_NQR_line_MHz": 3.11}, "Au1": {"Vzz_1e21_V_per_m2": -8.37, "asymmetry": 0.12, "Vzz_axis": "at 73° to its shortest bond (to Ga)", "isotope": "197Au", "quadrupole_coupling_size_MHz": 111, "highest_NQR_line_MHz": 55.5}, "Au2": {"Vzz_1e21_V_per_m2": -9.35, "asymmetry": 0.03, "Vzz_axis": "towards a neighbouring Cu", "isotope": "197Au", "quadrupole_coupling_size_MHz": 124, "highest_NQR_line_MHz": 61.8}, "Au3": {"Vzz_1e21_V_per_m2": -7.67, "asymmetry": 0.38, "Vzz_axis": "at 57° to its shortest bond (to Ga)", "isotope": "197Au", "quadrupole_coupling_size_MHz": 101, "highest_NQR_line_MHz": 51.9}, "Zn": {"Vzz_1e21_V_per_m2": 2.4, "asymmetry": 0.19, "isotope": "67Zn", "quadrupole_coupling_size_MHz": 7.09, "highest_NQR_line_MHz": 2.11}, "Ga": {"Vzz_1e21_V_per_m2": 4.74, "asymmetry": 0.65, "isotope": "69Ga", "quadrupole_coupling_size_MHz": 19.6, "highest_NQR_line_MHz": 10.5}}}, "ground_state": {"method": "r²SCAN", "program": "dft", "energy_above_hull_meV_per_atom": 49, "magnetic_order": "none"}, "notes_on_the_results": {"notes": ["By Löwdin's projections in the DFT code, Au1's d orbitals hold 9.71 electrons, and dxy + dx²−y² − (dxz + dyz)/2 − dz² is −0.01, with z along the axis of Vzz; Au2's d orbitals hold 9.70 electrons, and dxy + dx²−y² − (dxz + dyz)/2 − dz² is 0.00, with z along the axis of Vzz; Au3's d orbitals hold 9.74 electrons, and dxy + dx²−y² − (dxz + dyz)/2 − dz² is 0.00, with z along the axis of Vzz. These counts move charge from anions to cations, so they compare only between sites with like neighbours, and to about 0.03 electron. A positive imbalance makes Vzz more positive, but uneven p orbitals, which aren't counted, often outweigh it.", "The gradient at Au1, Au2 and Au3 is less sure than the known error says. Those of linear gold(I) were 11 to 38% too small, and those of square-planar gold(III) up to 1.9 mm/s off, most of all where the measured one is near zero.", "At Cu, Zn and Ga, a coarser mesh of k-points may change the gradient by up to a quarter, or by 0.04 × 10²¹ V/m² where it is small."]}, "run_times": {"this_property": ["r²SCAN single point with electric field gradients (12 atoms, 960 k-points): 45 s on 16 vCPUs (Intel Xeon).", "r²SCAN single point with electric field gradients on a coarser k-mesh as a check (12 atoms, 462 k-points): 49 s on 4 vCPUs (Intel Xeon).", "r²SCAN single point (12 atoms, 462 k-points): 30 s on 16 vCPUs (AMD EPYC).", "Together these used 23 vCPU-minutes."]}}